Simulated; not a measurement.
{"formula": "GaSb", "space_group": "F-43m", "property": "point defect", "of": {"defect": "Ga on Sb's site"}, "method": {"name": "HSE06 supercell at one k-point, with the atoms relaxed from where r²SCAN+rVV10 left them after a search in PBEsol, and corrected for its size, with r²SCAN+rVV10's changes of energy in a larger supercell of 128 atoms", "program": "VASP 6.6.1, with our DFT code for the band gap and the permittivities, our DFT code for the step to the valence-band top, and pydefect 0.10.1 for the correction", "known_error": "This sort of defect wasn't checked systematically, but donors' levels deeper than 0.1 eV were 0.3 eV from measured ones on average, and anion vacancies' 0.5 eV; those tests had no larger supercell and no relaxation in the hybrid. Any check of this hybrid's levels against measurement, here or in the notes, used r²SCAN's step from the supercell's highest filled level to the valence-band top. None was repeated with the hybrid's own step, which is used here. That step is calculated in our DFT code, and is taken to be the same in VASP."}, "notes": ["Only the nearest neighbours are listed, so longer bonds may be left out.", "The remaining notes are on the crystal's structure and ground state.", "Without spin–orbit coupling, a narrow gap in r²SCAN+rVV10 of a compound of Sb, Te, Hg or Tl can be too wide as well as too narrow.", "With spin–orbit coupling a gap in r²SCAN+rVV10 is usually too narrow, so it needn't be nearer the real one than the gap without."], "caution": "Some of these results are doubtful; see the notes after them.", "structure": {"cell": {"a": 6.104}, "sites": [["Ga", "4a", 0, 0, 0], ["Sb", "4c", 0.25, 0.25, 0.25]], "relaxed_in": "r²SCAN+rVV10", "starting_structure": "a calculated one from the Materials Project"}, "values": {"host_band_gap_eV": 0.87, "stable_charges": [0, -1, -2], "further_charges_may_be_stable": true, "transition_levels": [{"charges": "0/-1", "above_valence_band_eV": null, "below_conduction_band_eV": null}, {"charges": "-1/-2", "above_valence_band_eV": null, "below_conduction_band_eV": null}]}, "ground_state": {"method": "r²SCAN+rVV10", "program": "our DFT code", "energy_above_hull_meV_per_atom": 0, "magnetic_order": "none"}, "notes_on_the_results": {"notes": ["Charges from 0 to −2 were calculated, in a supercell of 54 atoms whose images lie 12.9 Å apart. There, at one mean-value k-point, away from Γ, VASP relaxed seven defect structures with PBEsol, and then, with r²SCAN+rVV10, the best at each charge that the defect held. A relaxation stops, often at its first step in the second functional, once it is predicted to gain under 4 meV more in the first or 8 meV in the second, and that gain is counted. One that runs out of steps may have up to 50 meV left. The size correction (after Kumagai and Oba) uses a static permittivity of 16.2. Across a direct gap of only 0.52 eV that permittivity may be too large, and so the correction too small.", "VASP then relaxed the perfect cell and three of the defect's structures in HSE06, on the same lattice but without dispersion forces. The perfect cell's atoms hardly moved. The valence-band top is the perfect cell's highest level, moved by HSE06's own step from its k-point to the true top, and the gap of 0.9 eV is HSE06's by our DFT code. These values leave out spin–orbit coupling, which narrows the ground state's gap by 0.22 eV. The step from the perfect cell's highest filled level to the valence-band top is 0.20 eV, by two HSE06 runs in our DFT code on r²SCAN+rVV10's structures: the perfect supercell at its one k-point, and the crystal's own cell on a k-mesh. Having only one k-point shifts that level, usually downwards through the exact exchange, and counting the step from it cancels that error.", "A carrier is widely spread in the hybrid. In so small a cell its exchange with itself and the size correction then make its level too deep, so that isn't settled. In our tests such acceptors came out 0.15 to 0.35 eV deeper than measured.", "With r²SCAN+rVV10, VASP also relaxed the states that are stable or nearly so in a larger supercell, of 128 atoms whose images lie 17.3 Å apart, and corrected them likewise. That changed their energies by +0.12 eV at 0, +0.08 eV at −1 and +0.02 eV at −2. HSE06 wasn't run in that cell, and its energies at those charges are given the same changes.", "As the Fermi level rises through the gap, the defect's charge goes from 0 to −1, then −2. (0/−1) isn't settled, and came out 0.21 eV above the valence-band top and 0.66 eV below the conduction-band bottom. (−1/−2) isn't settled, and came out 0.40 eV above the valence-band top and 0.48 eV below the conduction-band bottom. No positive state was found to be stable in the gap.", "Counting from the valence-band top, the study from r²SCAN+rVV10's energies, in the same gap, has (0/−1) at 0.12 eV; (−1/−2) at 0.26 eV.", "At a charge of −2, it has 4 Ga at 2.43 Å, where Sb had 4 Ga at 2.64 Å. At a charge of −1, with one unpaired electron and 56% of the atoms' spin on three Ga and two Sb, it has 4 Ga at 2.44 to 2.50 Å, where Sb had 4 Ga at 2.64 Å. At a charge of 0, it has 4 Ga at 2.43 to 2.58 Å, where Sb had 4 Ga at 2.64 Å.", "The defect's own relaxation in HSE06 gained 0.05 eV at 0, 0.04 eV at −1 and 0.01 eV at −2. At a charge of 0 and −1 a carrier has a wide orbital, which in so small a cell gains up to 0.09 eV too much by exchange with itself, so it may be bound that much less.", "The following capture's numbers are only for information, and aren't settled, since its level isn't. At a charge of −1 the defect can capture an electron from the conduction-band bottom, which frees 0.48 eV. The atoms then move, by 1.8 amu^½ Å in mass-weighted distance, and give 0.14 eV to phonons, so the emission peaks at 0.34 eV. Of that relaxation, 0.03 eV is the correction for the cell's size, mostly for the ions' polarisation beyond it. The motion and its forces are only those within the cell. By the forces that set off that motion, the phonons' mean energy is 24 meV, and so the Huang–Rhys factor is 5.8. That makes the band 0.14 eV wide at half its height in the cold, and 0.21 eV at 300 K. The two states' parabolas cross 0.20 eV up, which is the classical barrier to capture without light. Any error in HSE06's gap passes into these energies.", "No run was made at a positive charge, since the search stops where PBEsol shows no level of the defect's own for more holes, so such a state isn't ruled out."]}, "run_times": {"this_property": ["Our DFT code, r²SCAN single point, 2 runs (2 atoms): 3 s (6×6×6 k-mesh) and 4 s (9×9×9 k-mesh) on 4 vCPUs (AMD EPYC).", "Our DFT code, r²SCAN single point with band energies, 3 runs (2 atoms, 7×7×7 k-mesh): from 3 s (bands at 9 k-points) to 5 s (bands at 83 k-points) on 4 vCPUs (AMD EPYC), summing to 12 s.", "Our DFT code, HSE06 single point with band energies (2 atoms, 7×7×7 k-mesh, bands at 3 k-points): 19 s on 16 vCPUs (AMD EPYC).", "Our DFT code, r²SCAN DFPT Γ-point phonons, permittivity and Born charges with their ground state (2 atoms, 9×9×9 k-mesh, 9×9×9 k-mesh for the density and further k-points of its own for the field's response): 13 s on 4 vCPUs (AMD EPYC).", "pydefect, finite-size charge corrections, 11 runs: 2 to 3 s each on 4 vCPUs, summing to 24 s.", "Our DFT code, HSE06 single point of the perfect supercell for the step to the valence-band top (54 atoms, 1 k-point): 91 s on 16 vCPUs (Intel Xeon).", "Our DFT code, HSE06 single point with band edges for the step to the valence-band top (2 atoms, 392 k-points): 33 s on 16 vCPUs (Intel Xeon).", "Its runs, timed or not, include those on the perfect crystal, and the semilocal search for the defect's structures."]}}